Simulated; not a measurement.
{"formula": "Sr3Au2P4", "space_group": "C2/m", "property": "orbital make-up of the electronic states", "method": {"name": "r²SCAN, with Löwdin's projections of the states", "program": "our DFT code", "known_error": "In our tests on 61 crystals, our DFT code and VASP agreed within 0.05 eV on a centre and 1 point on a share nine times in ten, but another choice of orbitals often changes a share by 10 to 60% of itself, and typically moves a centre by 0.1 eV, or by 0.3 for an early metal's d and 0.7 for a metal's p."}, "notes": ["Our DFT code projects the states on free atoms' orbitals, made orthogonal by Löwdin's method, and our own script averages over energy, so counts and shares are approximate.", "A shell's centre is the mean energy of the middle 80% of its filled states, over all its element's atoms, and its marks are the means around their 10% and 90% points. Its count includes its share of the bonds, so a formally empty shell has one too.", "Energies are from the Fermi level, and states are counted down to −12 eV, or −17 for P 3p. A shell may have gaps between its marks, so its centre is a mean and needn't be a level. Weight in a distant band can pull a mark far out, and the centre too.", "Densities of states are of both spins, and are converged to about 5%, except beside narrow peaks and in dips. Those at the Fermi level are averaged over about 0.1 eV, so beside a steep edge they take in its tail.", "The rest of the states lies in shells that aren't named, such as most elements' outer s, or in no orbital, as between the atoms. Most metals' empty p shells aren't projected on, so their neighbours' counts and shares take in part of that weight.", "The empty d shell of Sr is projected on for the shares, and not for the counts.", "The d shell of Sr is wide enough to take in part of the neighbours' states, so its weight at the Fermi level can be too high.", "These states are calculated without spin–orbit coupling, which would split Au 5d."], "structure": {"cell": {"a": 11.207, "b": 4.429, "c": 8.255, "beta": 96.87}, "sites": [["Sr", "2a", 0, 0, 0], ["Sr", "4i", 0.3342, 0, 0.3277], ["Au", "4i", 0.388, 0, 0.7237], ["P", "4i", 0.0597, 0, 0.3944], ["P", "4i", 0.2749, 0, 0.9596]], "relaxed_in": "r²SCAN", "starting_structure": "a calculated one from the Alexandria database"}, "values": {"filled_shells": {"Au 5d": {"electrons_per_atom": 9.6, "centre_eV": -6.01, "lower_mark_eV": -7.0, "upper_mark_eV": -4.3}, "P 3p": {"electrons_per_atom": 4.1, "centre_eV": -4.18, "lower_mark_eV": -7.9, "upper_mark_eV": -1.6}}, "states_at_the_fermi_level_per_eV_per_atom": 0.35, "mean_states_per_eV_per_atom_in_ranges_from_the_fermi_level": {"−1.5 to 0 eV": 0.16, "−0.3 to 0 eV": 0.24, "0 to 0.3 eV": 0.42, "0 to 1.5 eV": 0.5}, "shares_at_the_fermi_level_percent": {"Sr 4d": 49, "P 3p": 22, "Au 5d": 4, "the rest": 25}, "states_at_the_fermi_level_per_eV_per_atom_of_its_element": {"Sr 4d": 0.51, "Au 5d": 0.057, "P 3p": 0.17}}, "ground_state": {"method": "r²SCAN", "program": "our DFT code", "energy_above_hull_meV_per_atom": 111, "magnetic_order": "none"}, "notes_on_the_results": {"notes": ["Within 1.5 eV of the Fermi level the density of states, per eV and atom and averaged over about 0.1 eV, is highest (0.61) at +0.80 eV. Within 1.5 eV of the Fermi level it is lowest (0.072) at −0.50 eV."]}, "run_times": {"this_property": ["Our DFT code, r²SCAN single point with density of states, 2 runs (9 atoms, 405 k-points, 2,048-point k-mesh for the density of states): 60 to 72 s each on 16 vCPUs (Intel Xeon).", "Of these, the runs added for the analysis of the shells (methods run: r²SCAN) used 16 vCPU-minutes.", "Of these, the runs added for the analysis of the Fermi level (methods run: r²SCAN) used 19 vCPU-minutes.", "A calculation may also rest on runs that weren't added for it."]}}